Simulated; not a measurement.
{"formula": "B6P", "space_group": "R-3m", "property": "the gap in a hybrid made for molecules, with unscreened exchange at long range", "method": {"name": "a long-range corrected hybrid, starting from the crystal as relaxed in r²SCAN", "program": "dft", "settings": {"hybrid": "CAM-B3LYP"}, "run_in": "CAM-B3LYP", "as_run": ["The DFT code calculated the crystal as relaxed in r²SCAN, with no atom moved, in CAM-B3LYP, which has 19% exact exchange at short range and 65% at long range, with parameters fitted to molecules."], "in_general": "CAM-B3LYP (Yanai et al., 2004) and LC-ωPBE (Vydrov and Scuseria, 2006) lack a crystal's screening. Spin–orbit coupling and zero-point motion are left out. Allowing for those, in our tests CAM-B3LYP's gaps were 1 to 3 eV too wide in semiconductors and main-group oxides, and LC-ωPBE's 4 to 5, reaching 5 and 7 with partly filled d shells. CAM-B3LYP was within about 1 eV in alkali halides and alkaline-earth fluorides. The DFT code gives the levels and the moments. Our own scripts find the band edges, taking levels between the k-mesh's points from a like hybrid of shorter range."}, "notes": ["The DFT code calculated the crystal as relaxed in r²SCAN, with no atom moved, in CAM-B3LYP, which has 19% exact exchange at short range and 65% at long range, with parameters fitted to molecules."], "structure": {"cell": {"a": 5.98, "c": 11.829}, "sites": [["B", "18h", 0.1046, 0.8954, 0.3826], ["B", "18h", 0.1555, 0.8445, 0.5284], ["P", "6c", 0, 0, 0.0949]], "relaxed_in": "r²SCAN", "starting_structure": "a calculated one from the Materials Project"}, "values": {"band_gap_by_CAM-B3LYP_in_eV": 5.99}, "notes_on_the_results": {"notes": ["Band gap (CAM-B3LYP): 5.99 eV, indirect, from the zone-boundary point k = (0, 0, 1.5) to the zone-boundary point k = (0.5, 0, 0.5). The least direct gap is 6.56 eV, at the zone-boundary point k = (0.5, 0, 0.5). r²SCAN's own gap is 2.67 eV, and its least direct gap is 2.74 eV. Here k is in the reciprocal axes of the conventional cell."]}, "run_times": {"this_calculation": ["CAM-B3LYP single point (14 atoms, 80 k-points): 18 s on 16 vCPUs (Intel Xeon).", "The DFT code, double-range-separated hybrid single point with band energies (14 atoms, 80 k-points, bands at 4 k-points): 17 s on 16 vCPUs (AMD EPYC).", "Together these used 9.3 vCPU-minutes."]}}